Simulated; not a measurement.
{"series": "H2O* + O* → 2 OH* on Mo(110)", "what_changes": "the layer that covers the face", "about": "These values are gathered from the members' own records, and the series may have further members that aren't given here. A pair of members is compared in the methods that have both. The methods disagree on it if two put it in opposite orders, each by more than any stated margin, and it's otherwise too close to tell if one is within that margin. Signs are counted likewise. A percentage is null where the mean size is within the margin. Agreement between methods doesn't show that they're right.", "quantities": [{"quantity": "the top above the reactants, in eV", "methods_and_checks": ["Plane-wave PAW DFT. rev-vdW-DF2 made the structures and vibrations, from starts that learned potentials proposed, and r²SCAN+rVV10, optB88-vdW and RPBE are single points on those structures. optB88-vdW is close kin to rev-vdW-DF2, so their agreement shows little. RPBE has no dispersion, so it binds large fragments too weakly, to the slab and to each other. A star marks what is adsorbed. Energies are electronic, with no zero-point energy unless they say so. PET-MAD ran with D3 dispersion. A covered cell keeps its whole layer, and no barrier to getting through that is counted. Against 15 barriers of small molecules on Ru, Rh, Ir and NiAl, derived from measurements (three are those of functionals that match molecular beams, one of them RPBE), the mean absolute error was 0.41 eV (46% of the mean size) in rev-vdW-DF2, 0.50 (55%) in r²SCAN+rVV10, 0.35 (39%) in optB88-vdW and 0.16 (18%) in RPBE. On average rev-vdW-DF2 put the 7 from the gas 0.56 eV (77%) too low, the 5 splittings on the surface 0.29 eV (31%) too low and the 3 recombinations 0.28 eV (22%) too high. In rev-vdW-DF2, 29 differences between them of over 0.2 eV (0.87 on average) were 58% off, and 86% had the right sign. So rev-vdW-DF2 missed our pass mark (0.2 eV and 25%, with differences under 50% off and 85% right in sign). RPBE met it. Trends between faces are barely tested. No measured case had a halogen, a precursor or a large ligand, or was on Mo or a silicide. That check is of clean faces. Among spectators only two values were checked, water's binding among O on Ru and CO's barrier to burning among O on Rh (with 0.44 of a layer, against the measured 0.5), and the mean absolute error was 0.18 eV (20% of the mean size) in rev-vdW-DF2, 0.33 (37%) in r²SCAN+rVV10, 0.18 (21%) in optB88-vdW and 0.27 (30%) in RPBE. These are too few for a pass."], "members": [{"member": "none", "rev-vdW-DF2": 0.23, "r²SCAN+rVV10": 0.2, "optB88-vdW": 0.25, "RPBE": 0.45}, {"member": "O*, 9 in the cell, or 8.0 a nm²", "note": "Its own record lists doubts. ", "rev-vdW-DF2": 0.49, "r²SCAN+rVV10": 0.46, "optB88-vdW": 0.53, "RPBE": 0.65}, {"member": "O*, 12 in the cell, or 10.7 a nm²", "note": "Its own record lists doubts. ", "rev-vdW-DF2": 0.41, "r²SCAN+rVV10": 0.45, "optB88-vdW": 0.42, "RPBE": 0.5}], "agreement": {"margin": 0.05, "all methods but RPBE": {"on_each_member's_sign": {"agree": 3, "disagree": 0}, "on_each_pair's_order": {"agree": 2, "disagree": 0, "too_close_to_tell": 1}}, "all methods": {"on_each_member's_sign": {"agree": 3, "disagree": 0}, "on_each_pair's_order": {"agree": 1, "disagree": 0, "too_close_to_tell": 2}}, "r²SCAN+rVV10 against rev-vdW-DF2": {"on_each_member's_sign": {"agree": 3, "disagree": 0}, "on_each_pair's_order": {"agree": 2, "disagree": 0, "too_close_to_tell": 1}, "mean_difference": -0.00667, "mean_absolute_difference_as_percent_of_the_mean_size": 8.8, "mean_absolute_difference_in_changes_between_members_as_percent_of_their_mean_size": 26.9}, "optB88-vdW against rev-vdW-DF2": {"on_each_member's_sign": {"agree": 3, "disagree": 0}, "on_each_pair's_order": {"agree": 3, "disagree": 0}, "mean_difference": 0.0233, "mean_absolute_difference_as_percent_of_the_mean_size": 6.2, "mean_absolute_difference_in_changes_between_members_as_percent_of_their_mean_size": 11.5}, "RPBE against rev-vdW-DF2": {"on_each_member's_sign": {"agree": 3, "disagree": 0}, "on_each_pair's_order": {"agree": 2, "disagree": 0, "too_close_to_tell": 1}, "mean_difference": 0.157, "mean_absolute_difference_as_percent_of_the_mean_size": 41.6, "mean_absolute_difference_in_changes_between_members_as_percent_of_their_mean_size": 50.0}}}]}